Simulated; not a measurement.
{"formula": "KCaCuF6", "space_group": "Imma", "property": "relaxed structure and formation energy", "method": {"name": "r²SCAN", "program": "dft", "known_error": "On oxides and halides in our tests, it missed measured formation enthalpies by 0.07 eV per atom and volumes by 1% on average. Its competing phases and elements may have used any of our builds. Put on one zero, their energies agreed within 0.13 meV per atom in nine of ten, but about one magnetic run in fifty ended in another state."}, "notes": ["The hull is built from a list of measured and predicted phases of these elements, in the same method. Most of those were relaxed by a learned potential and then loosely by DFT, which in a few left the potential's cell as it was.", "In our tests the cohesive energies of 22 transition metals missed by 0.4 eV per atom on average, and a compound carries its elements' errors in proportion.", "A label such as F1 counts that element's sites, in the structure's order.", "The formation energy is relative to bcc K, fcc Ca, fcc Cu and F₂ molecules.", "Our list of phases has no other structure of this formula, so none was compared.", "r²SCAN can choose the wrong magnetic order, or give one to a crystal that really has none."], "caution": "Some of these results are doubtful; see the notes after them.", "structure": {"cell": {"a": 7.473, "b": 7.163, "c": 9.757}, "sites": [["K", "4e", 0, 0.25, 0.6542], ["Ca", "4c", 0.25, 0.25, 0.25], ["Cu", "4a", 0, 0, 0], ["F", "4e", 0, 0.25, 0.0625], ["F", "4e", 0, 0.25, 0.3692], ["F", "16j", 0.1764, 0.0338, 0.8666]], "relaxed_in": "r²SCAN", "before_relaxation": {"source": "a calculated one from the Alexandria database", "space_group": "Imma", "cell": {"a": 7.434, "b": 7.533, "c": 9.761}, "sites": [["K", "4e", 0, 0.25, 0.6522], ["Ca", "4c", 0.25, 0.25, 0.25], ["Cu", "4a", 0, 0, 0], ["F", "4e", 0, 0.25, 0.0718], ["F", "4e", 0, 0.25, 0.3745], ["F", "16j", 0.1785, 0.033, 0.866]]}}, "values": {"formation_energy_eV_per_atom": -2.857, "energy_above_hull_meV_per_atom": 26, "cohesive_energy_eV_per_atom": 4.2, "band_gap_eV": 1.38, "gap_is_direct": false, "least_direct_gap_eV": 1.39, "density_g_per_cm3": 3.26, "volume_Å3_per_atom": 14.51, "magnetic_order": "antiferromagnetic", "kind_of_order_is_decided_in_this_method": true, "net_moment_μB_per_formula_unit": 0.0, "dimensions_of_bonding": 3, "is_polar": false, "nearest_neighbours_Å": {"Cu–F": 1.87, "Ca–F": 2.2, "K–F": 2.78}, "neighbours": {"K": "9 F (1 at 2.78, 4 at 2.88 and 4 at 2.90 Å)", "Ca": "8 F (2 at 2.20, 4 at 2.39 and 2 at 2.61 Å) [distorted CaF₈ hexagonal bipyramid]", "Cu": "6 F (4 at 1.87 and 2 at 1.89 Å) [CuF₆ octahedron, angles 84 to 96°]", "F1": "2 Cu at 1.89 Å (142° apart) and 2 Ca at 2.61 Å", "F2": "2 Ca at 2.20 Å (116° apart) and 1 K at 2.78 Å", "F3": "1 Cu at 1.87 Å, 1 Ca at 2.39 Å and 2 K at 2.88 and 2.90 Å"}, "shortest_distances_of_other_pairs_Å": {"Ca–Cu": 3.56, "Cu–Cu": 3.58, "Ca–Ca": 3.74, "K–Cu": 3.82}, "lowest_mixture_of_other_formulas": [{"formula": "KCuF4", "space_group": "Cmcm", "share_of_atoms": 0.667, "formation_energy_eV_per_atom": -2.201, "structure_is_from": "our own calculations"}, {"formula": "CaF2", "space_group": "Fm-3m", "share_of_atoms": 0.333, "formation_energy_eV_per_atom": -4.245, "structure_is_from": "the Materials Project"}], "energy_above_that_mixture_meV_per_atom": 26}, "notes_on_the_results": {"notes": ["DFT reaches this structure both by itself and after a learned potential has taken the relaxation's first steps. No distortion of lower symmetry was looked for, except any that an order of spins or orbitals brings, so the crystal may be unstable against one.", "Through its 8 F, Ca shares edges with 2 Ca and 4 Cu. Through its 6 F, Cu shares edges with 4 Ca, and corners with 2 Cu (Cu–F–Cu 142°). That count leaves out K.", "The band gap is indirect, from the zone-boundary point k = (0.5, 0.5, 0) to a point near k = (0, 0.56, 0.17). The least direct gap lies at the zone-boundary point k = (0.5, 0.5, 0). Here k is in the reciprocal axes of the conventional cell.", "Without a U, the gap in r²SCAN of a compound with moments on an open d shell can be several times too narrow."]}, "run_times": {"relaxation_and_ground_state": ["The learned potential PET-MAD, first guess at the structure, which DFT may not use (18 atoms): 9 s on 4 vCPUs (AMD EPYC).", "r²SCAN single point, 5 runs (18 atoms): from 11 s (4×4×4 k-mesh, light settings) to 37 s (4×4×4 k-mesh, spin-polarised, light settings) on 4 vCPUs (Intel Xeon), summing to 99 s.", "r²SCAN single point, 12 runs (spin-polarised): from 6 s (18 atoms, 144 k-points) to 36 s (72 atoms, 16 k-points, light settings) on 16 vCPUs, summing to 4.0 min.", "r²SCAN relaxation, 4 runs (18 atoms, spin-polarised): from 7 s (4×4×4 k-mesh, 6 steps) to 52 s (144 k-points, 8 steps) on 16 vCPUs, summing to 86 s.", "r²SCAN single point with band energies, 2 runs (18 atoms, 144 k-points, spin-polarised): 50 s (bands at 80 k-points) and 52 s (bands at 40 k-points) on 16 vCPUs (Intel Xeon).", "Together these used 2.0 vCPU-hours."]}}